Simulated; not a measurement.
{"formula": "Ca2InSn", "space_group": "P2_1/m", "property": "Mössbauer parameters", "of": {"nucleus": "119Sn"}, "method": {"name": "r²SCAN", "program": "dft", "known_error": "In our tests its isomer shifts missed 27 measured ones by 0.12 mm/s on average, and its splittings were typically a quarter off, and too large for tin(II)."}, "notes": ["The parameters are for atoms at rest. Velocities are for the γ ray of 23.87 keV. The splitting has the sign of eQVzz, for the excited level's tabulated quadrupole moment Q of −132 mb (Stone, IAEA, INDC(NDS)-0833, 2021).", "The isomer shift is against CaSnO₃ or SnO₂, from the density at the nucleus by a straight line that is fitted to the measured shifts of 27 sites. How well it ranks similar crystals hasn't been tested.", "Spin–orbit coupling is left out, which can move the gradients at and beside In and Sn. In our tests it moved some heavy elements' by next to nothing, and Bi's in Bi₂Se₃ by over half."], "values": {"sites": {"Sn": {"isomer_shift_mm_per_s": 1.91, "quadrupole_splitting_mm_per_s": -0.25, "Vzz_1e21_V_per_m2": 3.03, "asymmetry": 0.18, "Vzz_axis": "along b"}}}, "structure": {"cell": {"a": 6.269, "b": 4.533, "c": 9.1, "beta": 107.78}, "sites": [["Ca", "2e", 0.201, 0.25, 0.4284], ["Ca", "2e", 0.7116, 0.25, 0.9332], ["In", "2e", 0.6239, 0.25, 0.29], ["Sn", "2e", 0.1375, 0.25, 0.7887]], "relaxed_in": "r²SCAN", "starting_structure": "a calculated one from the Alexandria database"}, "ground_state": {"method": "r²SCAN", "program": "dft", "energy_above_hull_meV_per_atom": 18, "magnetic_order": "none"}, "notes_on_the_results": {"notes": ["By Löwdin's projections, Sn's valence shell holds 1.38 s and 3.25 p electrons, of which the p orbital along the axis of Vzz holds 0.98 electrons, and the two across it 1.14 each on average. These counts move charge from anions to cations, so they compare only between sites with like neighbours, and to about 0.03 electron. In our tests an imbalance of under 0.2 electron followed the gradient poorly. In a few test crystals an s electron was worth about +3.6 mm/s of shift, and a p electron −0.4."]}, "run_times": {"this_property": ["r²SCAN single point with electric field gradients, 2 runs (8 atoms): 11 s (756 k-points) and 24 s (1,584 k-points) on 16 vCPUs (AMD EPYC).", "r²SCAN single point (8 atoms, 378 k-points): 11 s on 16 vCPUs (AMD EPYC).", "Together these used 12 vCPU-minutes."]}}